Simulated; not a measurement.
{"formula": "TlCu(SO4)(OH)", "space_group": "P2_1/m", "property": "Bader charges", "method": {"name": "r²SCAN+U+rVV10 (U = 3 eV on Cu), with Bader's analysis of the density", "program": "our DFT code", "known_error": "In our tests on over 100 crystals, our DFT code's and VASP's mean charges of an element differed by 0.01 e in the median, and by about 0.3 e at most, in perchlorates, where our DFT code's match a calculation with all the electrons."}, "notes": ["Sites are numbered by element in the order of the structure's list, and are given only where an element's atoms differ by 0.05 e or more.", "A Bader charge is not an oxidation state: in a salt it's usually smaller, and in an alloy it also counts how the atoms share the space.", "Our own script averages the atoms' charges, and gives any maximum of the density on a bond between two like atoms of a non-metal or metalloid to those atoms.", "The values leave out spin–orbit coupling.", "The remaining notes are on the crystal's structure and ground state.", "In our tests on ten oxides and oxychlorides of divalent Cu, the gap in r²SCAN with a U missed measured ones by 0.4 eV on average, and was from 1.0 too narrow to 0.4 too wide.", "r²SCAN+U+rVV10 can choose the wrong magnetic order, or give one to a crystal that really has none.", "Where Cu is beyond divalent, the gap and the moments can be false: r²SCAN with a U gave both to LaCuO₃, whose films are paramagnetic metals (Wang et al., arXiv:2504.07369, 2025)."], "caution": "The crystal's structure or ground state is in some doubt; see the notes after the results.", "structure": {"cell": {"a": 4.436, "b": 5.825, "c": 8.741, "beta": 94.59}, "sites": [["Tl", "2e", 0.1134, 0.25, 0.3962], ["Cu", "2a", 0, 0, 0], ["H", "2e", 0.4086, 0.25, 0.1041], ["S", "2e", 0.4816, 0.25, 0.7762], ["O", "2e", 0.1907, 0.25, 0.1088], ["O", "2e", 0.6508, 0.25, 0.639], ["O", "2e", 0.7047, 0.25, 0.9203], ["O", "4f", 0.2979, 0.0402, 0.7856]], "relaxed_in": "r²SCAN+U+rVV10 (U = 3 eV on Cu)", "starting_structure": "a measured one from the Crystallography Open Database"}, "values": {"mean_charges_e": {"Tl": 0.84, "Cu": 1.31, "H": 0.62, "S": 4.03, "O": -1.36}, "charges_of_unlike_sites_e": {"O1": -1.19, "O2": -1.42, "O3": -1.36, "O4": -1.42}, "mean_basin_volumes_Å3": {"Tl": 28.4, "Cu": 9.2, "H": 1.8, "S": 3.5, "O": 13.9}}, "ground_state": {"method": "r²SCAN+U+rVV10", "program": "our DFT code", "energy_above_hull_meV_per_atom": 0, "magnetic_order": "ferromagnetic", "kind_of_order_is_decided_in_this_method": false}, "notes_on_the_results": {"notes": ["The remaining notes are on the crystal's structure and ground state.", "The magnetic order is undecided, since the lowest states are too close to rank with confidence."]}, "run_times": {"this_property": ["Our DFT code, r²SCAN+U+rVV10 single point with Bader charges (18 atoms, 216 k-points, spin-polarised): 45 s on 16 vCPUs (AMD EPYC)."]}}